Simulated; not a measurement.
{"reaction": "[VO(OH)₃] + H₃PO₄ + H₂O ⇌ [VO₂(H₂PO₄)(H₂O)₃]", "what": "Exchange of hydroxide, oxide or water for H₃PO₄, to give V(V) with 1 × phosphate, at a net charge of 0", "ligand": {"name": "phosphate", "as_a_neutral_molecule": "H₃PO₄", "SMILES_without_its_movable_protons,_and_with_its_donors_numbered": "[O-:1]P([O-:2])([O-:3])=[O:4]"}, "about": "An equilibrium in water at 25 °C and infinite dilution, of the sort that decides what wet etches, cleans and polishes dissolve and keep in solution. A complex here has one central atom, and is given in its lowest form found, with whatever number of bound waters that has. Ions and ligands are crossed to fill series, so many of these species would really precipitate, polymerise or react further, or form too slowly to be seen, and none of that is considered.", "series": ["Exchange of hydroxide, oxide or water for H₃PO₄, to give M(V) with 1 × phosphate, at a net charge of 0", "Exchange of hydroxide, oxide or water for L, with a charge of 0, to give V(V) with 1 × L, at a net charge of 0", "Exchange of hydroxide, oxide or water for H₃PO₄, to give V(V) with n × phosphate, at a net charge of 0", "Exchange of hydroxide, oxide or water for H₃PO₄, to give V(V) with 1 × phosphate, at a net charge of q"], "method": {"solvent": "There are two models of the water, both inside a continuum. The fuller one gives each solute 12 explicit outer waters, beyond any that are bound to its centre. The other has no outer waters. The continuum has no hydrogen bonds, and hydrates small or highly charged ions too weakly, so without outer waters a reaction that neutralises charge is often too favourable by many powers of ten.", "structures": "The learned potential OrbMol-v2, with a cheap continuum and corrections from DFT, searched the number of bound waters, the donors, the protons' places, the shape and the conformation. The lowest forms were then relaxed in B3LYP-D4 by PySCF, in C-PCM water with SMD's radii, with def2-SVP on H to F, def2-TZVP on heavier atoms (less the main groups' f functions), and diffuse functions on N, chalcogens and halogens. They were ranked by their free energy in ωB97M-V, the main method, less 8 kJ/mol for each bound water, which is our estimate of its gain from outer waters. The lowest was given outer waters, as were any close second and any likely form with one or two more bound waters, which may last only among outer ones. The lowest of those was then taken, by that method and the potential's vibrations, or by DFT's own where those were in doubt. It's used in every method. The model with no outer waters uses the form from which that cluster was begun, which needn't be its own lowest. Except under its clusters, a species is described below as it is with no outer waters.", "outer_waters": "The learned potential searched about 250 arrangements of the outer waters on that form, and B3LYP-D4 relaxed the whole of the likeliest cluster in which the solute keeps its protons and ligands. Its vibrations are from one-sided differences of DFT's forces, less the potential's estimate of their anharmonic error. A solute X has the chemical potential of X(H₂O)₁₂, less that of (H₂O)₁₂ at a twelfth of the liquid's concentration. One minimum so stands for the liquid's many arrangements. Bound waters may come off as it relaxes, which leaves more than 12 outer ones, and those further ones are subtracted at water's own chemical potential. The solute's conformation isn't searched again among the waters, so it may keep an inner hydrogen bond that they would really open. A free ligand, or an ion with only water's ligands, usually has the mean of two or three independent searches. Any CCSD(T) value with outer waters is ωB97M-V's, plus what CCSD(T) changes in the reaction without them, in which each proton is for this counted as H₃O⁺ less H₂O. There is none if a species has another form among the waters.", "free_energies": "All methods share the terms for nuclear motion: a rigid rotor with B3LYP-D4's unscaled harmonic vibrations, from differences of its forces, with Grimme's free-rotor entropy for modes under about 100 cm⁻¹. Small imaginary wavenumbers, which waters' nearly free turns often give, count as real. The terms include the spin's multiplicity and the symmetry number, which for a complex and its clusters is that of its donors on the nearest ideal polyhedron, halved if it's chiral and its ligand isn't. A linear complex has the whole molecule's, if that is larger. Other forms, conformers and orbital degeneracy aren't counted. Solutes are at 1 mol/L, and water is the pure liquid.", "stand_ins": "So it searched again, with a closed-shell element standing in for the centre, for the outer waters of [VO(OH)₃], and for the outer waters of [VO₂(H₂PO₄)(H₂O)₃]. DFT relaxed both results with the real element, and the second was taken if it was clearly lower or a new form.", "energies": "Final energies are single points by PySCF, in the def2-TZVPD basis with density fitting, in SMD's continuum of water at 25 °C, with SMD18's radii for Br and I and at least 2 Å for each metal. Elements past Kr have def2's scalar-relativistic core potentials, and there is no other relativity, no spin–orbit coupling and no counterpoise correction. The second continuum is C-PCM, with 1.2 times the van der Waals radii (1.32 Å for H, and at least 2.4 Å for metals) and no surface tensions. The values in a vacuum are on the same structures. There most ions with two or more negative charges don't bind their last electrons, which only the basis holds in. CCSD(T) is a composite estimate of its basis limit in a vacuum, with ωB97M-V's solvation energy added: Hartree–Fock in quadruple zeta, MP2's correlation extrapolated from triple and quadruple zeta (both by PySCF), and Psi4's DLPNO-CCSD(T) less its local MP2 in triple zeta, with its normal cut-offs, but for a tight one on pairs and looser ones on triples. The bases are jun-cc-pV(n+d)Z for H, B to F and Al to Cl, cc-pwCVnZ for the d block, and aug-cc-pwCVnZ less its highest diffuse shell for the heavier p block, with core potentials from Cu on. The d block's outer cores and the heavier p block's d shells are correlated, and other cores are frozen. On 14 small reactions of ours, the local approximation was 0.014 eV (0.6% of their mean size) from canonical CCSD(T) on average, and at most 0.04 eV (3%), and bound every complex a little too weakly. The local approximation can err more for a metal's oxo ions than for other species. On seven such reactions it was within 0.04 eV of canonical CCSD(T) for four, and off by 1.0, 2.2 and 2.3 powers of ten for the rest, the last being for HMnO₄'s pKa with no outer waters, which it puts at −2.0 against the canonical −4.3 (about 50% off).", "water": "With outer waters, a water molecule's chemical potential is the step from (H₂O)₁₂ to (H₂O)₁₃, by the means of about 16 searches of each. Without them, it's that of one molecule in the continuum, at 55.34 mol/L.", "properties": "Charges, spins and Wiberg's bond orders are of ωB97M-V's orbitals in SMD, in intrinsic atomic orbitals that are built on the free atoms' Hartree–Fock orbitals. The frontier levels are that calculation's too, where the lowest empty one is often a diffuse state, and the dipole is about the centre of mass.", "tests": "Of 464 species that were searched again with twice the starts, 13 came out over 14 kJ/mol lower with outer waters, which is 2.5 powers of ten in a constant, and 13 as much higher. The largest fall was 25 kJ/mol. Of 925 searches of outer waters on ions that had several, 1 ended over 25 kJ/mol above their middle one, or the lower of two. Such a stray is left out, but wouldn't be noticed in a complex with a ligand, which nearly always has only one. In 189 reactions with no outer waters, ωB97M-V/def2-QZVPPD was 2.9 kJ/mol from the main method on average (4.2% of their free energies' mean size). In 189 reactions with no outer waters, ωB97M-V by Psi4 was 0.9 kJ/mol from the main method on average (1.3% of their free energies' mean size).", "runs": "The runs below include those on rival forms, whose warnings needn't apply to the forms that are used."}, "doubts": ["Some of these results are doubtful; see the notes after them."], "results": [{"model": "with 12 outer waters", "equation": "[VO(OH)₃] + H₃PO₄ + H₂O ⇌ [VO₂(H₂PO₄)(H₂O)₃]", "known_error": "We found too few measured constants of this sort to check it. As a rough guide, this is the check of our binding constants. Against 553 binding constants that were measured, or follow from measured constants, ωB97M-V's values with 12 outer waters were 2.5 powers of ten off on average (50% of their mean size), with a mean error of +1.8.", "scatter": "Independent searches of one solute's outer waters scatter by about 6 kJ/mol, which here is a standard deviation of about 1.4 in the value.", "log₁₀ K of exchange": {"ωB97M-V": 0.7, "PBE0-D3(BJ)": -4.4, "r²SCAN-D4": -2.6}}, {"model": "with no outer waters", "equation": "[VO(OH)₃] + H₃PO₄ + H₂O ⇌ [VO₂(H₂PO₄)(H₂O)₃]", "known_error": "We found too few measured constants of this sort to check it. As a rough guide, this is the check of our binding constants. Against 553 binding constants that were measured, or follow from measured constants, ωB97M-V's values with no outer waters were 9.3 powers of ten off on average (185% of their mean size), with a mean error of +9.3.", "log₁₀ K of exchange": {"ωB97M-V": -3.5, "PBE0-D3(BJ)": -5.4, "r²SCAN-D4": -3.9, "LC-ωPBE-D3(BJ)": -4.0}, "in_another_continuum": {"ωB97M-V in C-PCM": -4.3}}], "free_energy's_parts_kJ_per_mol": {"ωB97M-V energy in a vacuum": -50.7, "ωB97M-V SMD solvation": -19.3, "B3LYP-D4 nuclear motion, with spin and symmetry": 90.1, "total with no outer waters": 20.1, "ωB97M-V change to the model with outer waters": -23.8, "total with 12 outer waters": -3.8}, "species": [{"species": "[VO(OH)₃]", "spin": "singlet", "coordination_number": 4, "shape": "tetrahedral", "bonds_to_the_centre": [{"donor": "O", "B3LYP-D4_lengths_Å": [1.574], "ωB97M-V_bond_orders": [2.01]}, {"donor": "OH", "B3LYP-D4_lengths_Å": [1.775, 1.775, 1.775], "ωB97M-V_bond_orders": [0.94, 0.94, 0.94]}], "ωB97M-V_charges_e": {"V": 1.52, "OH, on average": -0.34, "O": -0.51}, "most_positive_proton": {"on": "O", "ωB97M-V_charge_e": 0.428, "B3LYP-D4_bond_length_Å": 0.973}, "ωB97M-V_levels_eV": {"highest filled": -11.411, "lowest empty": -0.117}, "ωB97M-V_dipole_D": 2.32, "ωB97M-V_SMD_solvation_energy_kJ_per_mol": -60.7, "CCSD_T1_diagnostic": 0.0321, "B3LYP-D4_zero_point_energy_kJ_per_mol": 111.6, "symmetry_number": 3, "searched": {"relaxations by the learned potential": 264, "constitutions ranked by DFT": 13, "forms that DFT began to relax": 6}, "other_forms": [{"form": "[VO(OH)₃(H₂O)]", "spin": "singlet", "shape": "trigonal bipyramidal", "donors": {"OH": 3, "O": 1, "H₂O": 1}, "free_energy_above_it_with_no_outer_waters_kJ_per_mol": {"ωB97M-V": 16.4, "PBE0-D3(BJ)": 20.6, "r²SCAN-D4": 14.8, "LC-ωPBE-D3(BJ)": 21.4}}], "its_clusters_with_outer_waters": [{"hydrogen_bonds_given_to_the_outer_waters": 3, "hydrogen_bonds_taken_from_them": 4, "ωB97M-V_charge_on_them_e": 0.18, "B3LYP-D4_bonds_to_the_centre_Å": {"O": [1.592], "OH": [1.748, 1.755, 1.789]}, "ωB97M-V_chemical_potential_less_that_with_no_outer_waters_kJ_per_mol": 8.9}, {"hydrogen_bonds_given_to_the_outer_waters": 3, "hydrogen_bonds_taken_from_them": 4, "ωB97M-V_charge_on_them_e": 0.18, "B3LYP-D4_bonds_to_the_centre_Å": {"O": [1.594], "OH": [1.754, 1.756, 1.773]}, "ωB97M-V_chemical_potential_less_that_with_no_outer_waters_kJ_per_mol": 7.7}]}, {"species": "H₃PO₄", "spin": "singlet", "the_ligands'_movable_protons_are_on": {"phosphoryl O": 3}, "most_positive_proton": {"on": "O", "ωB97M-V_charge_e": 0.447, "B3LYP-D4_bond_length_Å": 0.974}, "ωB97M-V_most_negative_donor's_charge_e": -1.07, "ωB97M-V_levels_eV": {"highest filled": -11.411, "lowest empty": 0.732}, "ωB97M-V_dipole_D": 5.22, "ωB97M-V_SMD_solvation_energy_kJ_per_mol": -77.8, "CCSD_T1_diagnostic": 0.0125, "B3LYP-D4_zero_point_energy_kJ_per_mol": 125.3, "symmetry_number": 1, "searched": {"relaxations by the learned potential": 176, "constitutions ranked by DFT": 1, "forms that DFT began to relax": 5}, "its_clusters_with_outer_waters": [{"hydrogen_bonds_given_to_the_outer_waters": 3, "hydrogen_bonds_taken_from_them": 3, "ωB97M-V_charge_on_them_e": 0.23, "ωB97M-V_chemical_potential_less_that_with_no_outer_waters_kJ_per_mol": -22.8}, {"hydrogen_bonds_given_to_the_outer_waters": 3, "hydrogen_bonds_taken_from_them": 5, "ωB97M-V_charge_on_them_e": 0.2, "ωB97M-V_chemical_potential_less_that_with_no_outer_waters_kJ_per_mol": -31.6}, {"hydrogen_bonds_given_to_the_outer_waters": 3, "hydrogen_bonds_taken_from_them": 4, "ωB97M-V_charge_on_them_e": 0.23, "ωB97M-V_chemical_potential_less_that_with_no_outer_waters_kJ_per_mol": -32.0}]}, {"species": "[VO₂(H₂PO₄)(H₂O)₃]", "spin": "singlet", "coordination_number": 6, "shape": "distorted octahedral", "opposite_each_other": ["H₂O and O", "H₂O and O", "H₂O and phosphoryl O of H₂PO₄"], "bonds_to_the_centre": [{"donor": "phosphoryl O of H₂PO₄", "B3LYP-D4_lengths_Å": [1.936], "ωB97M-V_bond_orders": [0.48]}, {"donor": "O", "B3LYP-D4_lengths_Å": [1.608, 1.611], "ωB97M-V_bond_orders": [1.9, 1.89]}, {"donor": "H₂O", "B3LYP-D4_lengths_Å": [2.097, 2.276, 2.313], "ωB97M-V_bond_orders": [0.3, 0.18, 0.15]}], "ωB97M-V_charges_e": {"V": 1.4, "H₂PO₄": -0.59, "O, on average": -0.58, "H₂O, on average": 0.12}, "the_ligands'_movable_protons_are_on": {"phosphoryl O": 2}, "most_positive_proton": {"on": "O", "ωB97M-V_charge_e": 0.448, "B3LYP-D4_bond_length_Å": 0.972}, "ωB97M-V_levels_eV": {"highest filled": -10.554, "lowest empty": -0.092}, "ωB97M-V_dipole_D": 11.71, "ωB97M-V_SMD_solvation_energy_kJ_per_mol": -188.6, "CCSD_T1_diagnostic": 0.0254, "B3LYP-D4_zero_point_energy_kJ_per_mol": 317.1, "symmetry_number": 1, "searched": {"relaxations by the learned potential": 220, "constitutions ranked by DFT": 32, "forms that DFT began to relax": 9}, "other_forms": [{"form": "[VO(H₂PO₄)(OH)₂]", "spin": "singlet", "shape": "tetrahedral", "donors": {"phosphoryl O of H₂PO₄": 1, "O": 1, "OH": 2}, "the_ligands'_movable_protons_are_on": {"phosphoryl O": 2}, "free_energy_above_it_with_no_outer_waters_kJ_per_mol": {"ωB97M-V": -19.2, "PBE0-D3(BJ)": -30.7, "r²SCAN-D4": -19.9, "LC-ωPBE-D3(BJ)": -25.3}}, {"form": "[VO₂(H₂PO₄)(H₂O)₂]", "spin": "singlet", "shape": "trigonal bipyramidal", "donors": {"phosphoryl O of H₂PO₄": 1, "O": 2, "H₂O": 2}, "the_ligands'_movable_protons_are_on": {"phosphoryl O": 2}, "free_energy_above_it_with_no_outer_waters_kJ_per_mol": {"ωB97M-V": -10.1, "PBE0-D3(BJ)": -15.6, "r²SCAN-D4": -7.8, "LC-ωPBE-D3(BJ)": -14.5}}], "B3LYP-D4_harmonic_wavenumbers_cm⁻¹": "33 42 112 126 140 157 170 180 191 208 225 231 239 248 261 272 273 290 365 370 380 395 425 440 479 489 528 548 560 616 703 810 858 877 937 981 994 1018 1089 1183 1565 1586 1597 3399 3728 3746 3753 3756 3804 3807 3835", "B3LYP-D4_atoms_Å": "V 0.000 0.000 0.000; O 1.001 -1.386 0.909; P 0.842 -2.773 1.510; O 1.892 -2.777 2.708; O -0.528 -3.165 1.946; O 1.426 -3.755 0.396; O 0.246 1.257 0.972; O -0.984 -1.688 -1.237; O 0.956 0.237 -1.274; O -1.693 -0.791 1.299; O -1.703 0.887 -0.843; H -1.613 1.839 -1.020; H 1.834 -3.548 3.298; H -1.966 0.474 -1.684; H -1.423 -2.409 -0.757; H 1.281 -4.701 0.572; H -0.350 -2.119 -1.832; H -1.501 -1.712 1.602; H -2.557 -0.823 0.861", "forms_compared_with_outer_waters": {"about": "Each is from its own search, and as DFT left it. Their free energies are by ωB97M-V and the learned potential's vibrations, and are unsure by about 10 kJ/mol. ", "forms": [{"form": "[VO₂(H₂PO₄)(H₂O)₃]", "spin": "singlet", "shape": "octahedral", "donors": {"phosphoryl O of H₂PO₄": 1, "O": 2, "H₂O": 3}, "the_ligands'_movable_protons_are_on": {"phosphoryl O": 2}, "free_energy_kJ_per_mol": 0}, {"form": "[VO(H₂PO₄)(OH)₂]", "spin": "singlet", "shape": "tetrahedral", "donors": {"phosphoryl O of H₂PO₄": 1, "O": 1, "OH": 2}, "the_ligands'_movable_protons_are_on": {"phosphoryl O": 2}, "free_energy_kJ_per_mol": 8}, {"form": "[VO₂(H₂PO₄)(H₂O)₂]", "spin": "singlet", "shape": "trigonal bipyramidal", "donors": {"phosphoryl O of H₂PO₄": 1, "O": 2, "H₂O": 2}, "the_ligands'_movable_protons_are_on": {"phosphoryl O": 2}, "free_energy_kJ_per_mol": 9}]}, "its_clusters_with_outer_waters": [{"hydrogen_bonds_given_to_the_outer_waters": 6, "hydrogen_bonds_taken_from_them": 7, "ωB97M-V_charge_on_them_e": 0.24, "B3LYP-D4_bonds_to_the_centre_Å": {"phosphoryl O of H₂PO₄": [1.94], "O": [1.604, 1.634], "H₂O": [2.016, 2.267, 2.328]}, "ωB97M-V_chemical_potential_less_that_with_no_outer_waters_kJ_per_mol": -35.3}], "the_first_cluster's_B3LYP-D4_atoms_Å": "V 0.000 0.000 0.000; O 1.160 -0.831 1.314; P 1.156 -1.793 2.503; O 2.512 -1.506 3.240; O -0.051 -1.620 3.392; O 1.293 -3.276 1.988; O 0.596 1.489 0.058; O -1.216 -1.977 0.169; O 0.633 -0.685 -1.342; O -1.274 0.313 1.849; O -1.721 0.615 -0.851; H -2.031 1.541 -0.603; H 2.665 -2.052 4.088; H -2.528 0.040 -0.936; H -1.696 -2.216 0.999; H 0.445 -3.856 1.888; H -0.571 -2.692 0.052; H -0.932 -0.266 2.569; H -2.230 0.066 1.747; O -3.855 -0.512 1.636; H -4.050 -0.630 0.677; H -4.574 0.030 1.995; O -2.440 -2.736 2.527; H -3.095 -2.016 2.409; H -1.678 -2.333 2.999; O 2.785 -2.918 5.400; H 3.252 -2.444 6.106; H 1.835 -2.957 5.688; O -0.728 -4.815 1.656; H -1.515 -4.280 1.881; H -0.772 -4.954 0.676; O -0.676 -1.797 -3.553; H -0.960 -1.057 -4.111; H -0.199 -1.378 -2.802; O -0.612 -5.073 -1.090; H 0.179 -4.488 -1.168; H -1.337 -4.558 -1.494; O -2.446 3.052 -0.207; H -3.409 3.157 -0.176; H -2.140 3.145 0.732; O 0.090 -2.939 5.790; H -0.053 -2.425 4.959; H -0.233 -2.368 6.503; O -2.617 -3.008 -1.980; H -2.029 -2.621 -2.671; H -2.191 -2.687 -1.153; O -1.401 3.024 2.311; H -1.310 2.042 2.270; H -2.020 3.191 3.038; O 1.589 -3.350 -0.962; H 1.692 -3.337 0.009; H 1.322 -2.433 -1.183; O -4.011 -0.792 -1.105; H -3.732 -1.625 -1.556; H -4.670 -0.372 -1.679"}], "notes_on_the_results": {"doubts": ["[VO(OH)₃]: CCSD's T1 diagnostic is large, at 0.032, so CCSD(T) is less sure than usual."]}, "run_times": ["a search by a learned potential (OrbMol-v2, with a cheap continuum), with single points by B3LYP-D4 in C-PCM water in PySCF, 3 runs (3 to 14 atoms): 18 to 107 s each on 8 vCPUs (AMD EPYC).", "relaxation of the likeliest forms by B3LYP-D4 in C-PCM water, in PySCF, 3 runs (3 to 11 atoms): 17 to 209 s each on 4 vCPUs (AMD EPYC).", "a search by a learned potential (OrbMol-v2, with a cheap continuum), with single points and forces by B3LYP-D4 in C-PCM water in PySCF (17 atoms): 186 s on 8 vCPUs (Intel Xeon).", "vibrations by B3LYP-D4 in C-PCM water, in PySCF, 4 runs (3 to 11 atoms): 5 to 234 s each on 4 vCPUs (AMD EPYC, Intel Xeon).", "def2-TZVPD single points in PySCF, in four functionals in SMD water, and in ωB97M-V also in C-PCM and a vacuum, 13 runs (3 to 19 atoms): 11 to 838 s each on 4 vCPUs (AMD EPYC, Intel Xeon).", "a search for forms with more bound waters by a learned potential (OrbMol-v2, with a cheap continuum), with single points by B3LYP-D4 in C-PCM water in PySCF, 2 runs (17 to 22 atoms): 71 to 132 s each on 8 vCPUs (AMD EPYC).", "a search of outer waters by a learned potential (OrbMol-v2, with a cheap continuum), 11 runs (44 to 55 atoms): 428 to 1,206 s each on 32 vCPUs (AMD EPYC, Intel Xeon).", "relaxation with outer waters by B3LYP-D4 in C-PCM water, in PySCF, 19 runs (44 to 55 atoms): 418 to 2,129 s each on 16 vCPUs (AMD EPYC, Intel Xeon).", "a search of outer waters by a learned potential (OrbMol-v2, with a cheap continuum), with a closed-shell stand-in for the centre, 8 runs (44 to 55 atoms): 882 to 1,639 s each on 32 vCPUs (AMD EPYC, Intel Xeon).", "def2-TZVPD single points in PySCF, in three functionals in SMD water, 8 runs (44 to 49 atoms): 518 to 1,440 s each on 16 vCPUs (AMD EPYC, Intel Xeon).", "vibrations with outer waters by B3LYP-D4 in C-PCM water, in PySCF, 8 runs (44 to 55 atoms): 1,465 to 2,451 s each on 32 vCPUs (AMD EPYC, Intel Xeon).", "a search by a learned potential (OrbMol-v2, with a cheap continuum), with single points and forces by B3LYP-D4 in C-PCM water in PySCF (22 atoms): 447 s on 16 vCPUs (AMD EPYC).", "relaxation of the likeliest forms by B3LYP-D4 in C-PCM water, in PySCF (19 atoms): 736 s on 8 vCPUs (Intel Xeon).", "vibrations by B3LYP-D4 in C-PCM water, in PySCF, 3 runs (13 to 19 atoms): 231 to 624 s each on 16 vCPUs (AMD EPYC, Intel Xeon).", "def2-TZVPD single points in PySCF, in three functionals in SMD water, 3 runs (52 to 55 atoms): 1,031 to 1,342 s each on 32 vCPUs (AMD EPYC)."]}